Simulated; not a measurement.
{"formula": "ZrMo2O8", "space_group": "C2/c", "property": "dielectric response", "method": {"name": "r²SCAN perturbation theory, at 0 K", "program": "dft", "known_error": "In our tests against measurements, in r²SCAN, electronic permittivities under 5, in transition metals' compounds, were typically 10% off (4 crystals), and static ones under 20 were 4% off (85, mostly measured at room temperature)."}, "notes": ["The indices and the reflectance, at normal incidence, hold well below the gap and above the vibrations, and the polarisability is by Clausius and Mossotti's relation. A single permittivity is a mean over directions, and the single index and the reflectance follow from the mean electronic permittivity. The principal indices are listed lowest first, and the birefringence is their spread.", "Tensors have x along a and y in the plane of a and b, and a Born tensor is that of the atom at its site's listed position, with a row for each direction of the field. An element's sites are numbered in the structure's order.", "The listed frequencies are harmonic, at Γ and transverse, with each degenerate set given once. Stability away from Γ wasn't calculated.", "The remaining notes are on the crystal's structure and ground state.", "In a wide-gap oxide of Ti, V, Nb, Ta, Mo or W, the gap in r²SCAN is typically 0 to 15% below the measured edge of absorption, by our tests."], "caution": "Some of these results are doubtful; see the notes after them.", "values": {"static_permittivity": 13.6, "electronic_permittivity": 4.55, "ionic_permittivity": 9.07, "refractive_index": 2.13, "principal_refractive_indices": [2.1, 2.124, 2.178], "birefringence": 0.078, "reflectance_below_the_gap": 0.131, "electronic_polarisability_Å3_per_formula_unit": 18.6, "static_permittivity_tensor": [[16.1, 0, 1.8], [0, 13.0, 0], [1.8, 0, 11.8]], "electronic_permittivity_tensor": [[4.74, 0, 0.02], [0, 4.41, 0], [0.02, 0, 4.51]], "born_charges_e": [{"site": "Zr", "mean": 6.4, "tensor": [[7.28, 0, 1.07], [0, 6.23, 0], [0.49, 0, 5.69]]}, {"site": "Mo", "mean": 5.03, "tensor": [[5.07, 1.17, -0.29], [1.26, 4.91, 0.58], [-0.11, 1.0, 5.1]]}, {"site": "O1", "mean": -2.55, "tensor": [[-2.03, -1.15, -0.43], [-1.0, -2.69, -1.35], [-0.36, -1.57, -2.94]]}, {"site": "O2", "mean": -1.12, "tensor": [[-0.6, 0.25, -0.13], [0.32, -2.07, 0.49], [-0.2, 0.49, -0.7]]}, {"site": "O3", "mean": -2.22, "tensor": [[-4.24, -1.29, 0.28], [-1.38, -1.48, -0.02], [0.52, -0.11, -0.94]]}, {"site": "O4", "mean": -2.33, "tensor": [[-1.84, -1.06, 0.03], [-1.03, -1.79, -0.56], [-0.09, -0.71, -3.38]]}], "infrared_active_frequencies_cm-1": [69, 78, 102, 143, 163, 177, 204, 209, 253, 282, 308, 314, 327, 327, 355, 357, 363, 382, 409, 410, 473, 546, 554, 583, 707, 763, 821, 848, 982, 1010], "permittivity_that_each_adds": [0.07, 0.32, 0.01, 0.16, 0.38, 0.1, 0.83, 0.58, 0.25, 2.33, 0.06, 0.22, 0.04, 0.02, 0.25, 0.14, 0.47, 0.05, 0.31, 0.05, 0.17, 0.06, 1.13, 0.32, 0.33, 0.08, 0.23, 0.01, 0.09, 0.01], "other_optical_frequencies_cm-1": [66, 110, 122, 135, 161, 162, 165, 179, 193, 220, 229, 242, 259, 279, 301, 326, 333, 345, 361, 377, 397, 430, 438, 575, 590, 698, 707, 724, 738, 827, 880, 1004, 1026], "highest_polar_longitudinal_frequency_cm-1": 1024}, "structure": {"cell": {"a": 11.479, "b": 7.92, "c": 7.48, "beta": 122.27}, "sites": [["Zr", "4e", 0, 0.0198, 0.25], ["Mo", "8f", 0.2171, 0.2782, 0.7584], ["O", "8f", 0.0938, 0.1135, 0.5805], ["O", "8f", 0.1323, 0.4619, 0.6656], ["O", "8f", 0.1465, 0.2035, 0.2871], ["O", "8f", 0.1537, 0.1645, 0.9384]], "relaxed_in": "r²SCAN", "starting_structure": "a measured one from the Crystallography Open Database"}, "ground_state": {"method": "r²SCAN", "program": "dft", "energy_above_hull_meV_per_atom": 0, "magnetic_order": "none"}, "notes_on_the_results": {"notes": ["The k-mesh may be coarse for the vibrations. It wasn't refined further, since a small error in their forces would change the static permittivity by under 4%.", "Of the 9.07 that the ions add to the mean permittivity, 2.33 comes from the vibration at 282 cm⁻¹ (kinetic energy 52% O and 41% Zr), 1.13 from that at 554 cm⁻¹ (79% O and 20% Mo) and 0.83 from that at 204 cm⁻¹ (68% O and 26% Zr). The lowest vibration that adds 0.1 or more is at 78 cm⁻¹ (49% O and 43% Mo), and adds 0.32. The polar vibrations' mean frequency, weighted by what each adds and taken over inverse squares, is 234 cm⁻¹. That leaves out those under 78 cm⁻¹, which together add only 0.07.", "The lowest optical vibration's kinetic energy is 51% Mo and 49% O, and the highest one's 86% O and 14% Mo.", "The structure's symmetry forbids piezoelectricity."]}, "run_times": {"this_property": ["r²SCAN DFPT Γ-point phonons, permittivity and Born charges with their ground state (22 atoms, 36 k-points, 36-point k-mesh for the density and further k-points of its own for the field's response): 46 s on 16 vCPUs (AMD EPYC)."]}}